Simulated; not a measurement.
{"formula": "MgScGaO4", "space_group": "Imma", "property": "point defect", "of": {"defect": "interstitial H"}, "method": {"name": "HSE06 supercell at one k-point, with the atoms held where r²SCAN left them after a search in PBEsol, and corrected for its size", "program": "VASP 6.6.1, with our DFT code for the band gap and the permittivities, and pydefect 0.10.1 for the correction", "known_error": "Hydrogen's levels were 0.09 eV from measured ones on average in eight semiconductors, though in wide gaps it came out deep where a shallow state is also seen."}, "notes": ["Charges from +1 to −1 were calculated, in a supercell of 84 atoms whose images lie 10.3 Å apart. There, at one mean-value k-point, away from Γ, VASP relaxed twelve defect structures with PBEsol, and then, with r²SCAN, the best at each charge that the defect held. A relaxation stops, often at its first step in the second functional, once it is predicted to gain under 4 meV more in the first or 8 meV in the second, and that gain is counted. One that runs out of steps may have up to 50 meV left. The size correction (after Kumagai and Oba) uses a static permittivity of 11.2 to 12.2 by axis.", "Only its likeliest places were calculated, so a lower one may have been missed. Only the nearest neighbours are listed, so longer bonds may be left out.", "The remaining notes are on the crystal's structure and ground state.", "The gap in r²SCAN is typically 20 to 30% too narrow, by our tests."], "caution": "Some of these results are doubtful; see the notes after them.", "structure": {"cell": {"a": 5.943, "b": 6.068, "c": 8.454}, "sites": [["Mg", "4c", 0.25, 0.25, 0.25], ["Sc", "4a", 0, 0, 0], ["Ga", "4e", 0, 0.25, 0.6293], ["O", "8h", 0, 0.007, 0.2468], ["O", "8i", 0.2435, 0.25, 0.0031]], "relaxed_in": "r²SCAN", "starting_structure": "a calculated one from the Alexandria database"}, "values": {"host_band_gap_eV": 4.78, "stable_charges": [1, -1], "transition_levels": [{"charges": "+1/-1", "above_valence_band_eV": 4.34, "below_conduction_band_eV": 0.44}]}, "ground_state": {"method": "r²SCAN", "program": "our DFT code", "energy_above_hull_meV_per_atom": 36, "magnetic_order": "none"}, "notes_on_the_results": {"notes": ["VASP then ran HSE06 on four of the defect's structures and on the perfect cell, with the atoms held. Those are the states that were stable in r²SCAN or might become so, and the hybrid hasn't tested any other charge. The valence-band top is the perfect cell's highest level, moved by r²SCAN's step from its k-point to the true top, and the gap of 4.8 eV is HSE06's by our DFT code.", "As the Fermi level rises through the gap, the defect's charge goes from +1 to −1. (+1/−1) lies 4.34 eV above the valence-band top and 0.44 eV below the conduction-band bottom. It takes more than one electron at once (negative U), and there the charge 0 lies 0.39 eV higher by a hydrogen-like estimate.", "Counting from the valence-band top, the study from r²SCAN's energies, in the same gap, has (+1/−1) at 4.17 eV.", "At a charge of +1, it has 1 O at 1.04 Å. At a charge of −1, it has 2 Ga at 1.62 Å.", "HSE06 often makes so wide a gap too narrow, by a few tenths of an eV or, in the widest, by over 2 eV, so levels may lie further from one edge or both than is given, and one just inside the true gap may be missed."]}, "run_times": {"this_property": ["Our DFT code, r²SCAN single point (14 atoms, 4×4×4 k-mesh): 8 s on 4 vCPUs (Intel Xeon).", "Our DFT code, HSE06 single point with band energies (14 atoms, 45 k-points, bands at 2 k-points): 18 s on 16 vCPUs (AMD EPYC).", "Our DFT code, r²SCAN single point with band energies (14 atoms, 5×5×5 k-mesh, bands at 4 k-points): 10 s on 4 vCPUs (Intel Xeon).", "Our DFT code, r²SCAN DFPT Γ-point phonons, permittivity and Born charges with their ground state (14 atoms, 4×4×4 k-mesh, further k-points of its own for the field's response): 21 s on 16 vCPUs (AMD EPYC).", "pydefect, finite-size charge corrections, 19 runs: 1 to 3 s each on 4 vCPUs (AMD EPYC), summing to 32 s.", "Its runs, timed or not, include those on the perfect crystal, and the semilocal search for the defect's structures."]}}